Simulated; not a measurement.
{"formula": "Sr4RhO6", "space_group": "R-3c", "property": "electronic permittivity and Born charges", "method": {"name": "HSE06 perturbation theory, with the ions held, on the structure from r²SCAN, in its magnetic order and averaged over that order's domains", "program": "dft", "known_error": "In our tests of HSE06 on 15 magnetic insulators, beside four in which it gave no value or didn't finish, the electronic permittivity was typically 6% from the measured one, and no crystal's mean error was much over 10%, except in two compounds of Eu, whose values were 20 and 51% too high, but no tested crystal had a moment on a 4d or 5d metal."}, "notes": ["The indices and the reflectance, at normal incidence, hold well below the gap and above the vibrations, and the polarisability is by Clausius and Mossotti's relation. A single permittivity is a mean over directions, and the single index and the reflectance follow from the mean electronic permittivity. The principal indices are listed lowest first, and the birefringence is their spread.", "Tensors have x along a and y in the plane of a and b, and a Born tensor is that of the atom at its site's listed position, with a row for each direction of the field. An element's sites are numbered in the structure's order.", "The structure's stability wasn't tested in HSE06.", "The remaining notes are on the crystal's structure and ground state.", "r²SCAN can choose the wrong magnetic order, or give one to a crystal that really has none."], "caution": "Some of these results are doubtful; see the notes after them.", "values": {"electronic_permittivity": 4.36, "refractive_index": 2.09, "principal_refractive_indices": [2.078, 2.078, 2.107], "birefringence": 0.029, "reflectance_below_the_gap": 0.124, "electronic_polarisability_Å3_per_formula_unit": 20.4, "electronic_permittivity_tensor": [[4.32, 0, 0], [0, 4.32, 0], [0, 0, 4.44]], "born_charges_e": [{"site": "Sr1", "mean": 2.43, "tensor": [[1.63, 0, 0], [0, 1.63, 0], [0, 0, 4.01]]}, {"site": "Sr2", "mean": 2.6, "tensor": [[2.47, 0, 0], [0, 3.01, 0.59], [0, 0.47, 2.33]]}, {"site": "Rh", "mean": 3.42, "tensor": [[3.45, 0.01, 0], [-0.01, 3.45, 0], [0, 0, 3.36]]}, {"site": "O", "mean": -2.28, "tensor": [[-1.87, 0.46, -0.35], [0.34, -2.56, 0.75], [-0.32, 0.68, -2.39]]}]}, "structure": {"cell": {"a": 9.725, "c": 11.852}, "sites": [["Sr", "6a", 0, 0, 0.25], ["Sr", "18e", 0.3677, 0, 0.25], ["Rh", "6b", 0, 0, 0], ["O", "36f", 0.0267, 0.1842, 0.4009]], "relaxed_in": "r²SCAN", "starting_structure": "a calculated one from the Materials Project"}, "ground_state": {"method": "r²SCAN", "program": "dft", "energy_above_hull_meV_per_atom": 0, "magnetic_order": "ferromagnetic", "kind_of_order_is_decided_in_this_method": false}, "notes_on_the_results": {"notes": ["Where the gap without exact exchange is narrow or closed, as it is here, HSE06's electronic permittivity can be far off.", "The remaining notes are on the crystal's structure and ground state.", "The magnetic order is undecided, since the lowest states are too close to rank with confidence.", "A distortion to a lower symmetry strains the crystal by up to 0.8% and shifts atoms by up to 0.04 Å, which is averaged out in the structure that is given.", "Without a U, the gap in r²SCAN of a compound with moments on an open d shell can be several times too narrow.", "The ground state leaves out spin–orbit coupling, which is strong on Rh, and can change or remove the moments, and with them the order and any gap."]}, "run_times": {"this_property": ["HSE06 single point (22 atoms, 32 k-points, spin-polarised): 60 s on 16 vCPUs (AMD EPYC).", "HSE06 DFPT permittivity and Born charges with their ground state (22 atoms, 32 k-points, spin-polarised): 25 min on 32 vCPUs (AMD EPYC).", "Together these used 14 vCPU-hours."]}}